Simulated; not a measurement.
{"step": "H in the O vacancy → the vacancy + H on a nearby anion, in a cell of charge +1", "site": "a vacancy of O", "place": "3.1 Å into the amorphous La₂O₃ from interface 1, amorphous La₂O₃ under amorphous SiO₂", "stack": "amorphous La₂O₃ on amorphous SiO₂", "series": ["the reactions of one O vacancy (at O126, a vacancy of O) in a stack of amorphous La₂O₃ on amorphous SiO₂, by the reagent", "the step H in the O vacancy → the vacancy + H on a nearby anion, in a cell of charge +1, at the O vacancy of amorphous La₂O₃ in a stack of amorphous La₂O₃ on amorphous SiO₂, by its depth at interface 1, amorphous La₂O₃ under amorphous SiO₂"], "model": "The clean cell has 195 atoms and is 11.0 × 11.0 Å in the plane. It repeats 13 Å of amorphous La₂O₃ and 13 Å of amorphous SiO₂, with no vacuum. The periodic stack has 13 Å of amorphous La₂O₃ and 13 Å of amorphous SiO₂, with two abrupt interfaces and no hydrogen. Both glasses were melted and quenched together, with walls to keep their cations from mixing, on the learned potential NEP89, and then annealed on the learned potential PET-MAD, while a restraint kept the layers from polarising along the normal. This one was chosen from 8 that r²SCAN relaxed, by their energies, gaps, built-in fields and odd coordinations. r²SCAN aged it by keeping whichever of 280 local disturbances lowered it, and relaxed its atoms and its period at a fixed area. It is one model of many possible local structures.", "method": "Plane-wave PAW DFT in our DFT code, with waves that fade out about a cutoff of 510 eV and end at 561, the one k-point (¼, ¼, ¼) and 0.01 eV of Gaussian smearing. A model of springs sketched routes for this step, with its possible partners and the sides from which they meet. A learned potential followed those, and proposed 4 routes. The meta-GGA r²SCAN took a single point at each one's top, and relaxed the ends of the lowest 3, with all atoms free in a fixed lattice. It ran a climbing-image nudged elastic band of five inner images on 2 of them, and the one with about the lowest top is given, with a preference for the named bonds and for low ends. The screened hybrid HSE06 then relaxed that route's ends and band again. The values in the double range-separated hybrid HISS are single points on HSE06's structures. A charge's periodic images are removed by this study's own solution of Komsa and Pasquarello's model for layered dielectrics. A band edge is the bulk's in the same functional, lined up by the potential in its layer. Every functional's start, top and end were solved with a search for lower electronic states. This is one step at one site of one model, and another mechanism can be lower. The energies have no vibrations, tunnelling or temperature.", "known_errors": "Against 10 measured activation energies of H₂'s reaction with dangling bonds and of the H's loss, with zero-point terms, HSE06 was 0.35 eV off on average (16% of their size). That missed our marks, but beat predicting no change between like cases. The others' mean misses were: HISS 0.36 eV (17%), r²SCAN 0.39 eV (18%). At the Si and Ge of a channel, its barriers counted from H₂ in the gas were on average 0.33 eV too low (21%), and its energies to free an H atom 0.48 eV too high (18%). Some of the measured barriers count from H₂ dissolved in the oxide, which could move that first error by 0.1 eV (6%) either way. Those are all in Si, SiGe, SiC or SiO₂, and no other material's, passivant's or step's energy was checked. In 162 cases drawn at random, a wider search from another seed found a top over 0.1 eV lower in r²SCAN for 11, by up to 1.05 eV (65% of its barrier). In 124 cases, VASP's r²SCAN barrier on the same structures differed by 0.01 eV on average (0.9%).", "notes": ["The two paths differ in whether La31–O89 changes, so some of the functionals' spread may come from that.", "In HSE06, HISS and r²SCAN the end is lower with more unpaired spins than the path had, and has that state's energy, without a relaxation of its own.", "In r²SCAN the top is lower with more unpaired spins than the path had, and has that state's energy, without a relaxation of its own."], "conventions": "The reaction energy is the end's less the start's. Each is this route's own local minimum, with the reactants or the products side by side, and their lowest form can lie well under it. Atoms keep their numbers in the clean stack, but for added ones and the site's own H, which follow those, and z runs across the layers. Each near atom is given in one periodic image, so a bond may cross the cell's edge. An IAO charge is an atom's charge in our DFT code's intrinsic atomic orbitals. This thin cell's gap is wider than the bulk's, so it can hold a carrier on atoms that it would leave in a thick layer.", "bonds_in_HSE06": {"broken": ["La20–H196"], "formed": ["O70–H196"]}, "barrier_eV": {"HSE06": 2.78, "HISS": 2.97, "r²SCAN": 2.64}, "reverse_barrier_eV": {"HSE06": 0.19, "HISS": 0.28, "r²SCAN": 0.15}, "reaction_energy_eV": {"HSE06": 2.59, "HISS": 2.69, "r²SCAN": 2.49}, "agreement_of_the_functionals": {"spread_of_the_barrier": "0.33 eV, or 12% of HSE06's barrier", "all_give_the_reaction_energy_one_sign": true}, "paths": {"HSE06": {"note": "These energies are of the electronic state that the band followed. With the atoms unmoved, the search for lower states lowered the end by 0.10 eV. Only the start, top and end were searched.", "distance_along_it_angstrom": [0.0, 1.1, 2.36, 3.74, 4.24, 5.41, 5.89], "uncorrected_energy_eV": [0.0, 0.13, 0.43, 0.5, 0.61, 2.77, 2.68], "lengths_angstrom": {"La1–H196": [2.36, 2.31, 2.38, 2.57, 2.53, 2.4, 2.52], "La20–H196": [2.77, 3.02, 3.94, 5.18, 4.97, 5.2, 5.29], "La31–H196": [2.58, 2.5, 2.73, 3.61, 3.21, 2.67, 2.65], "O70–H196": [2.94, 2.78, 2.64, 2.64, 2.46, 1.2, 1.01]}}, "r²SCAN": {"note": "These energies are of the electronic state that the band followed. With the atoms unmoved, the search for lower states lowered the end by 0.12 eV. Only the start, top and end were searched.", "distance_along_it_angstrom": [0.0, 1.18, 2.44, 3.69, 4.27, 5.4, 5.79], "uncorrected_energy_eV": [0.0, 0.15, 0.38, 0.39, 0.55, 2.64, 2.6], "lengths_angstrom": {"La1–H196": [2.35, 2.32, 2.42, 2.6, 2.57, 2.42, 2.51], "La20–H196": [2.74, 3.09, 4.07, 5.16, 4.9, 5.16, 5.24], "La31–O89": [3.62, 3.26, 3.28, 3.2, 3.19, 3.1, 2.95], "La31–H196": [2.58, 2.56, 2.82, 3.67, 3.12, 2.68, 2.66], "O70–H196": [2.94, 2.8, 2.65, 2.68, 2.45, 1.19, 1.03]}}}, "hydrogen's_vibrations_in_r²SCAN": {"moving_atoms_with_all_others_held": ["H196"], "harmonic_modes_per_cm": {"start": [528, 689, 1089], "top": ["1007i", 832, 1116], "end": [820, 956, 2300]}, "zero_point_energy_to_add_eV": {"barrier": {"H": -0.022, "D": -0.016}, "reverse_barrier": {"H": -0.132, "D": -0.093}, "reaction_energy": {"H": 0.11, "D": 0.078}}}, "rates": {"about": "Estimates as (kT/h) exp(−barrier/kT), with any zero-point term above, and with no entropy or tunnelling. They are for atoms that already lie as at that end, so the supply of a reactant isn't in them. A barrier under 0.15 eV has none, nor has a path with no top between its ends, or an end that is held or that lies over a dip. The isotope ratio is from the harmonic partition functions of the modes above. An error of 0.1 eV is a factor of 18 at 125 °C, and of 6 at 400 °C.", "forward at 125 °C": {"log10_per_second": {"HSE06": -22.0, "HISS": -24.4, "r²SCAN": -20.2}, "spread_in_decades": 4.2, "rate_over_that_with_D_for_every_moving_H": 1.4}, "forward at 400 °C": {"log10_per_second": {"HSE06": -7.5, "HISS": -8.9, "r²SCAN": -6.5}, "spread_in_decades": 2.4, "rate_over_that_with_D_for_every_moving_H": 1.4}}, "electrons_in_HSE06": {"gap of amorphous La₂O₃, eV": 4.72, "start": {"iao_charges": {"H196": -0.32, "La1": 1.07, "La31": 1.18, "La20": 1.18, "La34": 1.19, "O70": -0.73}, "localised orbitals over the valence edge of amorphous La₂O₃": [{"eV": 0.03, "spin": "both", "filling": 1.0, "largest_shares": {"H196": 0.39, "O89": 0.15}}, {"eV": 5.58, "spin": "both", "filling": 0.0, "largest_shares": {"La1": 0.06, "H196": 0.06, "La23": 0.05, "La4": 0.04}}]}, "top": {"iao_charges": {"H196": 0.12, "La1": 0.99, "La31": 1.14, "La20": 1.17, "La34": 1.17, "O70": -0.76}, "localised orbitals over the valence edge of amorphous La₂O₃": [{"eV": 3.05, "spin": "down", "filling": 1.0, "largest_shares": {"H196": 0.39, "O70": 0.12, "La1": 0.06}}, {"eV": 3.07, "spin": "up", "filling": 1.0, "largest_shares": {"H196": 0.39, "O70": 0.12, "La1": 0.09}}, {"eV": 4.42, "spin": "up", "filling": 0.0, "largest_shares": {"La1": 0.2, "H196": 0.12, "La31": 0.08, "O89": 0.06}}]}, "end": {"iao_charges": {"H196": 0.28, "La1": 0.91, "La31": 1.1, "La20": 1.17, "La34": 1.17, "O70": -0.76}, "hirshfeld_spins": {"La1": -0.15, "La31": -0.13, "La7": 0.12, "La28": 0.09}, "localised orbitals over the valence edge of amorphous La₂O₃": [{"eV": 3.12, "spin": "up", "filling": 1.0, "largest_shares": {"H196": 0.32, "La12": 0.08, "La28": 0.07, "La7": 0.06}}, {"eV": 3.19, "spin": "down", "filling": 1.0, "largest_shares": {"H196": 0.25, "La1": 0.2, "La31": 0.1, "O88": 0.07}}, {"eV": 4.53, "spin": "down", "filling": 0.0, "largest_shares": {"H196": 0.16, "La1": 0.13, "La28": 0.06, "La31": 0.06}}]}}, "ends_in_HSE06": {"start": [{"atom": "H196", "bonds_angstrom": {"La1": 2.357, "La31": 2.581, "La20": 2.775}, "bond_angles_degrees": [103.4, 105.4, 148.7]}, {"atom": "La1", "bonds_angstrom": {"O167": 2.3, "O70": 2.312, "H196": 2.357, "O64": 2.375, "O157": 2.488, "O84": 2.647}}, {"atom": "La31", "bonds_angstrom": {"O142": 2.346, "O85": 2.402, "O70": 2.493, "O158": 2.564, "H196": 2.581, "O45": 2.717}}, {"atom": "La20", "bonds_angstrom": {"O89": 2.363, "O178": 2.397, "O146": 2.459, "O88": 2.522, "O158": 2.652, "O73": 2.748, "H196": 2.775}}, {"atom": "La34", "bonds_angstrom": {"O89": 2.243, "O190": 2.392, "O63": 2.502, "O45": 2.591, "O62": 2.612, "O64": 2.751}}, {"atom": "O70", "bonds_angstrom": {"La1": 2.312, "La31": 2.493, "La7": 2.503, "La36": 2.571}, "bond_angles_degrees": [94.6, 99.9, 100.7, 106.5, 107.6, 138.2]}], "end": [{"atom": "H196", "bonds_angstrom": {"O70": 1.014, "La1": 2.517, "La31": 2.649}, "bond_angles_degrees": [79.6, 84.8, 107.5]}, {"atom": "La1", "bonds_angstrom": {"O167": 2.235, "O64": 2.344, "O157": 2.508, "H196": 2.517, "O84": 2.531}}, {"atom": "La31", "bonds_angstrom": {"O142": 2.308, "O85": 2.339, "O158": 2.458, "H196": 2.649, "O45": 2.816}}, {"atom": "La20", "bonds_angstrom": {"O178": 2.346, "O89": 2.421, "O146": 2.452, "O88": 2.514, "O73": 2.587, "O158": 2.688}}, {"atom": "La34", "bonds_angstrom": {"O89": 2.281, "O190": 2.395, "O62": 2.44, "O63": 2.485, "O45": 2.575, "O64": 2.916}}, {"atom": "O70", "bonds_angstrom": {"H196": 1.014, "La36": 2.538, "La7": 2.611}, "bond_angles_degrees": [84.7, 104.3, 168.4]}]}, "near_atoms_in_HSE06_angstrom": {"start": {"H196": [-1.6, 2.11, -0.61], "O70": [-0.78, -0.36, 0.75], "La1": [-0.52, 1.83, 1.47], "La31": [-2.08, -0.3, -1.38], "La7": [1.1, -1.66, 1.76], "O177": [1.63, -2.5, -0.22], "O85": [-0.68, -2.05, -2.26], "O84": [1.24, 0.61, 3.02], "La28": [1.89, -1.41, -2.57], "O167": [1.53, 2.8, 1.08], "La36": [-2.67, -0.89, 2.41], "O45": [-3.68, 0.31, 0.73], "O157": [-1.23, 0.68, 3.56], "O151": [-0.95, -2.55, 2.78], "O158": [-1.68, 1.14, -3.46], "O88": [0.43, 3.31, -2.7], "Si120": [0.22, 0.73, 4.28], "O54": [-2.78, -3.21, 1.14], "O64": [-2.12, 3.5, 2.03], "Si94": [-1.56, -3.84, 2.02], "O142": [-4.0, -1.64, -1.49], "O89": [-3.96, 2.89, -1.7], "La20": [-2.06, 3.7, -2.84], "La34": [-4.31, 2.82, 0.52], "O161": [0.43, 2.15, 5.05], "Si107": [-2.2, 4.45, 3.31], "O185": [-0.85, 4.28, 4.22]}, "top, those over 0.1 Å from the start": {"H196": [0.0, 0.0, 0.0], "O70": [-0.88, -0.43, 0.7], "La1": [-0.39, 1.85, 1.48], "La31": [-2.16, -0.32, -1.55], "La7": [1.21, -1.65, 1.73], "O85": [-0.79, -2.05, -2.27], "La28": [1.93, -1.24, -2.47], "O167": [1.55, 2.93, 1.14], "O64": [-1.99, 3.54, 1.9], "O89": [-3.71, 2.63, -1.66], "La20": [-2.04, 3.75, -2.96], "La34": [-4.43, 2.82, 0.5], "Si107": [-2.14, 4.45, 3.22]}, "end, those over 0.1 Å from the start": {"H196": [-0.16, -0.18, 0.04], "O70": [-0.82, -0.52, 0.73], "La1": [-0.39, 1.87, 1.48], "La31": [-2.22, -0.23, -1.62], "La7": [1.25, -1.68, 1.81], "O85": [-0.81, -1.98, -2.27], "La28": [1.94, -1.2, -2.51], "O167": [1.55, 2.92, 1.13], "O158": [-1.68, 1.16, -3.57], "O64": [-1.97, 3.54, 1.92], "O89": [-3.71, 2.56, -1.67], "La20": [-2.04, 3.75, -2.95], "La34": [-4.41, 2.81, 0.49], "Si107": [-2.13, 4.44, 3.23]}}, "other_routes_in_r²SCAN": ["Its top lies 0.04 eV over the given one's.", "Its end relaxed to the start's bonds, or most of the way."], "run_times": ["r²SCAN relaxation in our DFT code (195 atoms): 94 s on 16 vCPUs (AMD EPYC).", "r²SCAN single point with a search for lower states in our DFT code, 6 runs (195 atoms): 114 to 1,101 s each on 16 vCPUs (AMD EPYC).", "sketches of the reaction's routes from a model of springs: 4 s on 2 vCPUs (AMD EPYC).", "searches for saddles and their ends with a learned potential, and not DFT (195 atoms): 39 s on one shared H100.", "r²SCAN single point in our DFT code, 4 runs (195 atoms): 45 to 61 s each on 16 vCPUs (AMD EPYC).", "r²SCAN relaxation of a reaction's end in our DFT code, 6 runs (195 atoms): 139 to 352 s each on 16 vCPUs (AMD EPYC, Intel Xeon).", "r²SCAN elastic band in our DFT code, 2 runs (195 atoms): 831 to 968 s each on 16 vCPUs (AMD EPYC).", "HSE06 relaxation in our DFT code (195 atoms): 438 s on 16 vCPUs (AMD EPYC).", "HSE06 single point with a search for lower states in our DFT code, 3 runs (195 atoms): 28 to 45 s each on one H200.", "HSE06 relaxation of a reaction's end in our DFT code, 2 runs (195 atoms): 22 to 25 s each on one H200.", "HSE06 elastic band in our DFT code (195 atoms): 2,379 s on 32 vCPUs (AMD EPYC).", "HSE06 single point with a search for lower states in our DFT code, 3 runs (195 atoms): 53 to 120 s each on one H100.", "HISS single point with a search for lower states in our DFT code, 4 runs (195 atoms): 51 to 151 s each on one H100.", "HISS single point with a search for lower states in our DFT code, 2 runs (195 atoms): 43 to 122 s each on one H200.", "r²SCAN displacements of hydrogen in our DFT code, 3 runs (195 atoms): 213 to 234 s each on 16 vCPUs (AMD EPYC)."]}